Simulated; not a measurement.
{"subject": "A step of wet etching: the In–Sb bond of In(OH)₂(H₂O)–SbH₂, attacked in water by water, with 3 further water molecules", "context": "The cluster is a free molecule that stands for one site of InSb, with no lattice to hold it. A metal starts with at most four neighbours here, fewer than it has in many solids, and so may react far more easily than its film. Its levels include its uptake of water, which is taken to be fast, so they aren't like for like with a nonmetal's. It can take up only the case's own few waters, which it shares with any second metal, so it may still have too few. The etchant is met in rinses and every aqueous bath. Clusters and etchants are crossed systematically, so this needn't be a workable etch, and one step's rate isn't a film's etch rate.", "cluster_smiles": "[OH][In:1]([OH])(<-[OH2])[SbH2:2]", "etchant_smiles": "[OH2:3]", "numbered_atoms": "1 is the centre, 2 leaves it, and 3 or an atom like it attacks. Protons on N, O, S and halogens are free to move, so the names are of the starting forms.", "total_charge": 0, "method": {"search": "A learned potential (OrbMol-v2), with a correction for the solvent that we fitted to DFT, searched at random for the complexes, intermediates and saddles, with protons passing directly or by way of the other molecules. It kept only paths on which the named etchant breaks the named bond, though a water may bind the centre too, and which leave the cluster's other bonds whole. So an attack by another of the molecules, on another bond or on a capping group may be faster. Most of that search ran on a quicker network that we taught to copy the potential, which then refined the lowest. A second search tried more of the waters on each metal, and other ways of sharing them and their protons, at the minima and saddles of the likelier paths, and a third did so again at those that then seemed to decide the barrier. DFT converged those that seemed clearly lower, and ωB97M-V chose among them. B3LYP-D4 binds each of a metal's ligands about 10 kJ/mol more weakly than ωB97M-V. That, and its liking for H₃O⁺, were then allowed for in choosing those forms, the paths and the side wells. All structures are closed shells, so no path by way of radicals, or of the solid's own electrons and holes, was searched.", "structures_and_vibrations": "B3LYP-D4 in PySCF, in a C-PCM continuum of water with SMD's radii (but at least 2 Å for metals), then converged the lowest candidates, followed each saddle downhill to both its ends by relaxations in short steps, and gave the vibrations, by differences of its forces. Its basis is def2-SVP on H to F, and def2-TZVP on heavier atoms without the main groups' f functions, with diffuse functions on N, chalcogens and halogens. Every structure, vibration and energy here is from DFT or beyond. ", "energies": "Final energies are single points by PySCF, in the def2-TZVPD basis with density fitting, in SMD's continuum of water at 25 °C, with SMD18's radii for Br and I and at least 2 Å for each metal. Elements past Kr have def2's scalar-relativistic core potentials, and there is no other relativity, no spin–orbit coupling and no counterpoise correction. The second continuum is C-PCM, with 1.2 times the van der Waals radii (1.32 Å for H, and at least 2.4 Å for metals) and no surface tensions. The values in a vacuum are on the same structures. There most ions with two or more negative charges don't bind their last electrons, which only the basis holds in. CCSD(T) is a composite estimate of its basis limit in a vacuum, with ωB97M-V's solvation energy added: Hartree–Fock in quadruple zeta, MP2's correlation extrapolated from triple and quadruple zeta (both by PySCF), and Psi4's DLPNO-CCSD(T) less its local MP2 in triple zeta, with its normal cut-offs, but for a tight one on pairs and looser ones on triples. The bases are jun-cc-pV(n+d)Z for H, B to F and Al to Cl, cc-pwCVnZ for the d block, and aug-cc-pwCVnZ less its highest diffuse shell for the heavier p block, with core potentials from Cu on. The d block's outer cores and the heavier p block's d shells are correlated, and other cores are frozen. On 14 small reactions of ours, the local approximation was 0.014 eV (0.6% of their mean size) from canonical CCSD(T) on average, and at most 0.04 eV (3%), and bound every complex a little too weakly.", "charges_and_bond_orders": "Charges, Wiberg's bond orders (both in intrinsic atomic orbitals) and frontier levels are ωB97M-V's in SMD. Atoms are numbered by their lines in that point's own structure, and angles are in degrees.", "free_energies": "A free energy adds to each method's energy the zero-point and thermal terms of a rigid rotor and harmonic oscillator, with Grimme's free-rotor entropy for soft modes, at 1 mol/L. Each state is the lowest arrangement that was found for it, with no symmetry number or entropy of conformers, so values are for one bond. Changes of conformer and of hydrogen bonds, the moves of protons away from an intermediate's centre or within the reactants' and products' complexes, and a metal's uptake of water are all taken to be fast.", "barriers_and_rates": "The barrier is the largest rise in free energy along the path, from the separate reactants, their complex, or any intermediate that is reached before that rise's top. B3LYP-D4, with estimated thermal terms, judges which minima off the path are so reached. But where such a minimum seemed deep enough to raise the barrier, and its way in lay within about 30 kJ/mol of that top, ωB97M-V at 25 °C settles it for all methods. Every method's barrier is along the path that is lowest by ωB97M-V, which needn't be its own lowest. Rates are Eyring's, with no tunnelling or recrossing. The continuum is that of pure water at 25 °C at every temperature, which is a rough stand-in for a hot or concentrated bath, and its own entropy is counted in the energy. Bringing molecules together costs a gas's entropy here, so a barrier from the separate reactants probably grows too fast with temperature, by roughly 15 kJ/mol in 100 K, and these rates give no reliable activation energy."}, "known_errors": "These calculations missed their check against measurements, in every method. On 31 measured rates of molecules in water, ωB97M-V's barriers are 13 kJ/mol (17%) off on average, which is over a hundredfold in rate. It orders 49 of 53 clearly different pairs of molecules' rates rightly, but its differences are about as far off as the measured ones are large. Against 19 etch rates of Si, Ge and their compounds, each taken as one site's barrier, it's 27 kJ/mol (30%) off, and orders only 16 of 21 clear pairs rightly, so it doesn't predict selectivities. Its 22 activation energies are 30 kJ/mol (51%) too low on average. No molecule tested an oxidation, fluoride's attack on Si, or any bond of Si or Ge but Si–O, and nothing tested HfO₂, ZrO₂, a low-k film or any III–V compound but AlN. For metals, ωB97M-V's barriers are 15 kJ/mol (29%) too low on average for eight exchanges on dissolved Al and Ga. Against nine etch rates of metals' oxides they are 44 (54%) too low, and order only 8 of 14 clear pairs rightly. In our own tests, three new searches in place of the one, with an earlier and less thorough way of following them up, moved 102 barriers by 4 kJ/mol (6%) on average, 13 of them by over 10, and by at most 26. Converging and vibrating the structures again in a triple-zeta basis on every atom moved 21 smaller cases' barriers by 1.2 kJ/mol (1.4%) on average, and by at most 4. The forces leave out the grid's response. Adding it, on a finer grid, moved 34 structures' free energies by 0.3 kJ/mol on average (0.4% of a typical barrier), and by at most 3.", "separate_reactants": {"about": "The zero of every level is the cluster alone at 1 mol/L, and the etchant together with its waters at 13.8 mol/L, which is pure water's 55.3 shared among such clusters, each in the continuum. Its metal has taken up no more water there, so the other levels include any that it then binds.", "cluster": {"centre": "In2", "centre's_charge": 1.25, "centre's_neighbours": [{"atoms": "In2–Sb5", "group": "SbH₂, which leaves", "length_ang": 2.779, "bond_order": 0.98, "charge": 0.1}, {"atoms": "In2–O1", "group": "OH₂", "length_ang": 2.359, "bond_order": 0.22, "charge": -0.73, "hydrogen_bonds_accepted": 0, "angle_from_the_leaving_atom": 110}, {"atoms": "In2–O3", "group": "OH", "length_ang": 2.087, "bond_order": 0.55, "charge": -1.02, "hydrogen_bonds_accepted": 0, "angle_from_the_leaving_atom": 129}, {"atoms": "In2–O4", "group": "OH", "length_ang": 2.087, "bond_order": 0.55, "charge": -1.03, "hydrogen_bonds_accepted": 0, "angle_from_the_leaving_atom": 123}], "highest_filled_eV": -8.595, "lowest_empty_eV": 0.283}, "etchant_with_its_waters": {"molecules": "4 H₂O", "highest_filled_eV": -11.552}}, "mechanism": "hydrolysis, in which the metal's uptake of water isn't counted as a step of its own", "lowest_path_found": [{"point": "the reactants' complex", "molecules": "InSbH₆O₃ + 4 H₂O", "free_energy_at_25_C_kJ_per_mol": {"ωB97M-V": -3.7, "PBE0-D3(BJ)": -13.3, "r²SCAN-D4": -16.0, "LC-ωPBE-D3(BJ)": -4.5, "ωB97M-V in C-PCM": -14.4}, "energy_without_thermal_terms_by_ωB97M-V_kJ_per_mol": -66.4, "centre": "In2", "centre's_charge": 1.23, "centre's_neighbours": [{"atoms": "In2–Sb5", "group": "SbH₂, which leaves", "length_ang": 2.779, "bond_order": 1.0, "charge": 0.13}, {"atoms": "In2–O1", "group": "OH₂", "length_ang": 2.272, "bond_order": 0.29, "charge": -0.75, "hydrogen_bonds_accepted": 0, "angle_from_the_leaving_atom": 108}, {"atoms": "In2–O3", "group": "OH", "length_ang": 2.118, "bond_order": 0.47, "charge": -0.9, "hydrogen_bonds_accepted": 2, "angle_from_the_leaving_atom": 125}, {"atoms": "In2–O4", "group": "OH", "length_ang": 2.095, "bond_order": 0.52, "charge": -0.95, "hydrogen_bonds_accepted": 1, "angle_from_the_leaving_atom": 128}]}, {"point": "saddle 1", "what": "Between the two ends of its descents, In2–O4 forms, In2–O6 forms and In2–Sb5 breaks.", "unstable_mode_per_cm": "72i", "that_mode_mostly_changes": ["In2–Sb5"], "free_energy_at_25_C_kJ_per_mol": {"ωB97M-V": 106.5, "PBE0-D3(BJ)": 117.6, "r²SCAN-D4": 99.2, "LC-ωPBE-D3(BJ)": 113.0, "ωB97M-V in C-PCM": 94.7}, "energy_without_thermal_terms_by_ωB97M-V_kJ_per_mol": 50.7, "centre": "In2", "centre's_charge": 1.5, "centre's_neighbours": [{"atoms": "In2–Sb5", "group": "SbH₂, which leaves", "length_ang": 3.833, "bond_order": 0.21, "charge": -0.43}, {"atoms": "In2–O1", "group": "OH", "length_ang": 2.058, "bond_order": 0.59, "charge": -0.99, "hydrogen_bonds_accepted": 0, "angle_from_the_leaving_atom": 100}, {"atoms": "In2–O3", "group": "OH", "length_ang": 2.078, "bond_order": 0.53, "charge": -0.94, "hydrogen_bonds_accepted": 1, "angle_from_the_leaving_atom": 77}, {"atoms": "In2–O4", "group": "OH₂", "length_ang": 2.338, "bond_order": 0.24, "charge": -0.72, "hydrogen_bonds_accepted": 0, "angle_from_the_leaving_atom": 138}, {"atoms": "In2–O6", "group": "OH₂", "length_ang": 2.338, "bond_order": 0.24, "charge": -0.74, "hydrogen_bonds_accepted": 0, "angle_from_the_leaving_atom": 143}, {"atoms": "In2–O8", "group": "OH₂", "length_ang": 2.39, "bond_order": 0.22, "charge": -0.72, "hydrogen_bonds_accepted": 0, "angle_from_the_leaving_atom": 69}, {"atoms": "In2–O9", "group": "OH₂", "length_ang": 2.364, "bond_order": 0.23, "charge": -0.73, "hydrogen_bonds_accepted": 0, "angle_from_the_leaving_atom": 64}]}, {"point": "intermediate 1", "what": "an intermediate with the bond broken, and no new group other than water on the metal", "molecules": "InH₁₀O₆⁺ + SbH₂⁻ + H₂O", "free_energy_at_25_C_kJ_per_mol": {"ωB97M-V": 91.0, "PBE0-D3(BJ)": 101.9, "r²SCAN-D4": 85.0, "LC-ωPBE-D3(BJ)": 93.3, "ωB97M-V in C-PCM": 85.6}, "energy_without_thermal_terms_by_ωB97M-V_kJ_per_mol": 35.9, "centre": "In2", "centre's_charge": 1.59, "centre's_neighbours": [{"atoms": "In2–Sb5", "group": "SbH₂, which leaves", "length_ang": 4.705, "bond_order": 0.04, "charge": -0.48}, {"atoms": "In2–O1", "group": "OH₂", "length_ang": 2.297, "bond_order": 0.25, "charge": -0.72, "hydrogen_bonds_accepted": 0, "angle_from_the_leaving_atom": 113}, {"atoms": "In2–O3", "group": "OH₂", "length_ang": 2.294, "bond_order": 0.26, "charge": -0.72, "hydrogen_bonds_accepted": 0, "angle_from_the_leaving_atom": 52}, {"atoms": "In2–O4", "group": "OH", "length_ang": 2.101, "bond_order": 0.5, "charge": -0.96, "hydrogen_bonds_accepted": 1, "angle_from_the_leaving_atom": 121}, {"atoms": "In2–O6", "group": "OH₂", "length_ang": 2.273, "bond_order": 0.28, "charge": -0.74, "hydrogen_bonds_accepted": 0, "angle_from_the_leaving_atom": 54}, {"atoms": "In2–O7", "group": "OH₂", "length_ang": 2.258, "bond_order": 0.28, "charge": -0.73, "hydrogen_bonds_accepted": 0, "angle_from_the_leaving_atom": 46}, {"atoms": "In2–O9", "group": "OH", "length_ang": 2.079, "bond_order": 0.57, "charge": -1.01, "hydrogen_bonds_accepted": 0, "angle_from_the_leaving_atom": 123}], "imaginary_modes_counted_as_real_per_cm": ["30i"]}, {"point": "saddle 2", "what": "Between the two ends of its descents, H19 moves from O7 to Sb5.", "unstable_mode_per_cm": "1230i", "that_mode_mostly_changes": ["O7–H19", "Sb5–H19"], "free_energy_at_25_C_kJ_per_mol": {"ωB97M-V": 114.1, "PBE0-D3(BJ)": 120.5, "r²SCAN-D4": 95.1, "LC-ωPBE-D3(BJ)": 113.1, "ωB97M-V in C-PCM": 105.3}, "energy_without_thermal_terms_by_ωB97M-V_kJ_per_mol": 73.4, "centre": "In2", "centre's_charge": 1.57, "centre's_neighbours": [{"atoms": "In2–Sb5", "group": "SbH₃, which leaves", "length_ang": 4.604, "bond_order": 0, "charge": -0.09}, {"atoms": "In2–O1", "group": "OH₂", "length_ang": 2.341, "bond_order": 0.23, "charge": -0.72, "hydrogen_bonds_accepted": 0, "angle_from_the_leaving_atom": 113}, {"atoms": "In2–O3", "group": "OH₂", "length_ang": 2.344, "bond_order": 0.23, "charge": -0.72, "hydrogen_bonds_accepted": 0, "angle_from_the_leaving_atom": 57}, {"atoms": "In2–O4", "group": "OH", "length_ang": 2.104, "bond_order": 0.49, "charge": -0.95, "hydrogen_bonds_accepted": 1, "angle_from_the_leaving_atom": 126}, {"atoms": "In2–O6", "group": "OH₂", "length_ang": 2.299, "bond_order": 0.26, "charge": -0.74, "hydrogen_bonds_accepted": 0, "angle_from_the_leaving_atom": 57}, {"atoms": "In2–O7", "group": "OH", "length_ang": 2.143, "bond_order": 0.41, "charge": -0.85, "hydrogen_bonds_accepted": 1, "angle_from_the_leaving_atom": 41}, {"atoms": "In2–O9", "group": "OH", "length_ang": 2.094, "bond_order": 0.55, "charge": -1.02, "hydrogen_bonds_accepted": 0, "angle_from_the_leaving_atom": 125}], "other_changing_bonds": [{"atoms": "Sb5–H19", "length_ang": 1.946, "bond_order": 0.64}, {"atoms": "O7–H19", "length_ang": 1.346, "bond_order": 0.31}]}, {"point": "the products' complex", "molecules": "InH₇O₅ + SbH₃ + 2 H₂O", "free_energy_at_25_C_kJ_per_mol": {"ωB97M-V": 53.0, "PBE0-D3(BJ)": 66.4, "r²SCAN-D4": 50.2, "LC-ωPBE-D3(BJ)": 47.2, "ωB97M-V in C-PCM": 52.9}, "energy_without_thermal_terms_by_ωB97M-V_kJ_per_mol": 7.3, "centre": "In2", "centre's_charge": 1.58, "centre's_neighbours": [{"atoms": "In2–Sb5", "group": "SbH₃, which leaves", "length_ang": 4.322, "bond_order": 0.04, "charge": 0.36}, {"atoms": "In2–O1", "group": "OH", "length_ang": 2.081, "bond_order": 0.52, "charge": -0.94, "hydrogen_bonds_accepted": 1}, {"atoms": "In2–O3", "group": "OH", "length_ang": 2.081, "bond_order": 0.51, "charge": -0.95, "hydrogen_bonds_accepted": 1}, {"atoms": "In2–O4", "group": "OH", "length_ang": 2.06, "bond_order": 0.6, "charge": -1.0, "hydrogen_bonds_accepted": 0}, {"atoms": "In2–O7", "group": "OH₂", "length_ang": 2.33, "bond_order": 0.25, "charge": -0.74, "hydrogen_bonds_accepted": 0}, {"atoms": "In2–O9", "group": "OH₂", "length_ang": 2.32, "bond_order": 0.26, "charge": -0.74, "hydrogen_bonds_accepted": 0}], "imaginary_modes_counted_as_real_per_cm": ["11i"]}], "barrier": {"at_25_C_kJ_per_mol": {"ωB97M-V": 117.8, "PBE0-D3(BJ)": 133.8, "r²SCAN-D4": 115.2, "LC-ωPBE-D3(BJ)": 117.6, "ωB97M-V in C-PCM": 119.8}, "range_over_the_methods_kJ_per_mol": 18.6, "that_range_as_percent_of_ωB97M-V's_barrier": 16, "by_ωB97M-V_it_runs": "from the reactants' complex to saddle 2", "its_parts_by_ωB97M-V_kJ_per_mol": {"energy_in_a_vacuum": 155.4, "the_continuum": -15.7, "zero_point_energy": -20.4, "thermal_enthalpy": 1.9, "minus_T_times_entropy": -3.5}, "the_same_rise_by_the_structures'_B3LYP-D4_kJ_per_mol": 148.9}, "rates": [{"celsius": 25, "barrier_by_ωB97M-V_kJ_per_mol": 117.8, "log10_of_the_rate_per_second_in_pure_water": {"ωB97M-V": -7.8, "PBE0-D3(BJ)": -10.6, "r²SCAN-D4": -7.4, "LC-ωPBE-D3(BJ)": -7.8, "ωB97M-V in C-PCM": -8.2}}, {"celsius": 80, "barrier_by_ωB97M-V_kJ_per_mol": 123.6, "log10_of_the_rate_per_second_in_pure_water": {"ωB97M-V": -5.4, "PBE0-D3(BJ)": -6.8, "r²SCAN-D4": -4.0, "LC-ωPBE-D3(BJ)": -5.3, "ωB97M-V in C-PCM": -4.7}}, {"celsius": 160, "barrier_by_ωB97M-V_kJ_per_mol": 137.4, "log10_of_the_rate_per_second_in_pure_water": {"ωB97M-V": -3.6, "PBE0-D3(BJ)": -4.4, "r²SCAN-D4": -1.7, "LC-ωPBE-D3(BJ)": -3.5, "ωB97M-V in C-PCM": -2.6}}], "another_path": {"mechanism": "hydrolysis, in which the metal's uptake of water isn't counted as a step of its own", "points": ["the reactants' complex", {"point": "saddle 3", "what": "Between the two ends of its descents, H19 moves from O7 to O8 and H21 moves from O8 to Sb5.", "unstable_mode_per_cm": "778i", "that_mode_mostly_changes": ["O8–H21", "Sb5–H21"], "free_energy_at_25_C_kJ_per_mol": {"ωB97M-V": 126.2, "PBE0-D3(BJ)": 110.0, "r²SCAN-D4": 107.3, "LC-ωPBE-D3(BJ)": 105.1, "ωB97M-V in C-PCM": 135.0}, "energy_without_thermal_terms_by_ωB97M-V_kJ_per_mol": 83.9, "centre": "In2", "centre's_charge": 1.36, "centre's_neighbours": [{"atoms": "In2–Sb5", "group": "SbH₃, which leaves", "length_ang": 2.787, "bond_order": 0.76, "charge": 0.35}, {"atoms": "In2–O1", "group": "OH", "length_ang": 2.103, "bond_order": 0.49, "charge": -0.96, "hydrogen_bonds_accepted": 1, "angle_from_the_leaving_atom": 110}, {"atoms": "In2–O3", "group": "OH", "length_ang": 2.098, "bond_order": 0.5, "charge": -0.95, "hydrogen_bonds_accepted": 1, "angle_from_the_leaving_atom": 113}, {"atoms": "In2–O4", "group": "OH", "length_ang": 2.081, "bond_order": 0.58, "charge": -1.0, "hydrogen_bonds_accepted": 0, "angle_from_the_leaving_atom": 119}], "other_changing_bonds": [{"atoms": "Sb5–H21", "length_ang": 1.827, "bond_order": 0.71}, {"atoms": "O8–H21", "length_ang": 1.441, "bond_order": 0.24}]}, {"point": "intermediate 2", "what": "an intermediate with the bond whole, and no new group other than water on the metal", "molecules": "InSbH₈O₄ + 3 H₂O", "free_energy_at_25_C_kJ_per_mol": {"ωB97M-V": 63.1, "PBE0-D3(BJ)": 66.2, "r²SCAN-D4": 56.4, "LC-ωPBE-D3(BJ)": 50.9, "ωB97M-V in C-PCM": 66.2}, "energy_without_thermal_terms_by_ωB97M-V_kJ_per_mol": 20.2, "centre": "In2", "centre's_charge": 1.47, "centre's_neighbours": [{"atoms": "In2–Sb5", "group": "SbH₃, which leaves", "length_ang": 3.115, "bond_order": 0.42, "charge": 0.51}, {"atoms": "In2–O1", "group": "OH", "length_ang": 2.081, "bond_order": 0.52, "charge": -0.94, "hydrogen_bonds_accepted": 1, "angle_from_the_leaving_atom": 90}, {"atoms": "In2–O3", "group": "OH", "length_ang": 2.069, "bond_order": 0.58, "charge": -1.0, "hydrogen_bonds_accepted": 0, "angle_from_the_leaving_atom": 91}, {"atoms": "In2–O4", "group": "OH", "length_ang": 2.082, "bond_order": 0.52, "charge": -0.94, "hydrogen_bonds_accepted": 1, "angle_from_the_leaving_atom": 91}, {"atoms": "In2–O9", "group": "OH₂", "length_ang": 2.258, "bond_order": 0.29, "charge": -0.75, "hydrogen_bonds_accepted": 0, "angle_from_the_leaving_atom": 178}]}, {"point": "held point 1", "what": "No lower saddle was found for this part, in which In2–Sb5 breaks. In its place this is the structure relaxed with In2–Sb5 held apart, from which DFT falls to the bonded side when it's let go.", "force_left_on_that_bond_eV_per_ang": 0.05, "free_energy_at_25_C_kJ_per_mol": {"ωB97M-V": 69.9, "PBE0-D3(BJ)": 73.3, "r²SCAN-D4": 65.7, "LC-ωPBE-D3(BJ)": 60.3, "ωB97M-V in C-PCM": 72.7}, "energy_without_thermal_terms_by_ωB97M-V_kJ_per_mol": 29.4, "centre": "In2", "centre's_charge": 1.63, "centre's_neighbours": [{"atoms": "In2–Sb5", "group": "SbH₃, which leaves", "length_ang": 4.408, "bond_order": 0.03, "charge": 0.35}, {"atoms": "In2–O1", "group": "OH", "length_ang": 2.058, "bond_order": 0.56, "charge": -0.94, "hydrogen_bonds_accepted": 1, "angle_from_the_leaving_atom": 62}, {"atoms": "In2–O3", "group": "OH", "length_ang": 2.045, "bond_order": 0.63, "charge": -0.98, "hydrogen_bonds_accepted": 0, "angle_from_the_leaving_atom": 67}, {"atoms": "In2–O4", "group": "OH", "length_ang": 2.062, "bond_order": 0.56, "charge": -0.94, "hydrogen_bonds_accepted": 1, "angle_from_the_leaving_atom": 116}, {"atoms": "In2–O9", "group": "OH₂", "length_ang": 2.197, "bond_order": 0.33, "charge": -0.75, "hydrogen_bonds_accepted": 0, "angle_from_the_leaving_atom": 144}], "other_imaginary_modes_counted_as_real_per_cm": ["39i"]}, "the products' complex"], "barrier_at_25_C_kJ_per_mol": {"ωB97M-V": 129.9, "PBE0-D3(BJ)": 123.3, "r²SCAN-D4": 123.4, "LC-ωPBE-D3(BJ)": 109.6, "ωB97M-V in C-PCM": 149.4}}, "net_reaction": {"about": "That bond's reaction with the neutral reagent, between separate molecules in the continuum with no explicit water, each at 1 mol/L but for water, which is pure. Against eight measured equilibria, ωB97M-V's net reactions are 28 kJ/mol (109%) too favourable for the four in which HF replaces a borate's OH, and 6 (47%) off on average for the rest.", "smiles": "O + [OH][In]([OH])(<-[OH2])[SbH2] >> [OH][In]([OH])([OH])<-[OH2] + [SbH3]", "free_energy_at_25_C_kJ_per_mol": {"ωB97M-V": 53.5, "PBE0-D3(BJ)": 65.9, "r²SCAN-D4": 56.3, "LC-ωPBE-D3(BJ)": 48.9, "CCSD(T)": 53.3, "ωB97M-V in C-PCM": 54.7}, "energy_without_thermal_terms_by_ωB97M-V_kJ_per_mol": 76.3}, "other_saddles_or_held_points": {"about": "These are the structures' own B3LYP-D4 energies, with no thermal terms, above the reactants' complex. None is on the paths above.", "list": [{"between": ["the reactants' complex", "the products' complex"], "is_a_saddle": true, "energy_kJ_per_mol": 175.4, "changing_bonds_ang": ["Sb–H 2.00", "O–H 1.27"]}]}, "starts_in_the_search": 9344, "doubts": ["Some of these results are doubtful; see the notes after them."], "series": ["In(OH)₂(H₂O) bound to an element of group V, in which what changes is the group that leaves", "M(OH)₂(H₂O)–SbH₂, in which what changes is the element M", "In(OH)₂(H₂O)–SbH₂ with each etchant"], "structures_ang": {"the separate cluster": ["O -1.112 -1.360 -0.042", "In -0.034 0.737 -0.012", "O -0.650 1.147 -1.964", "O -1.577 1.599 1.098", "Sb 2.546 0.442 0.978", "H -0.655 -2.000 -0.615", "H 0.086 0.996 -2.576", "H -1.125 -1.775 0.838", "H -2.349 1.727 0.526", "H 1.992 -0.805 2.027", "H 2.879 -0.708 -0.257"], "the reactants' complex": ["O -0.812 1.541 1.450", "In -0.686 1.422 -0.815", "O -0.655 -0.691 -0.969", "O 1.388 1.721 -0.810", "Sb -2.637 3.079 -1.895", "O -0.997 -2.130 1.262", "O 1.665 -2.028 -1.182", "O 2.671 -0.129 0.624", "O 0.685 -0.340 2.494", "H -1.715 1.420 1.786", "H -1.306 -0.970 -1.632", "H -0.241 0.838 1.906", "H 1.597 2.660 -0.693", "H -3.789 1.808 -1.766", "H -2.204 2.562 -3.478", "H -0.907 -1.624 0.405", "H -0.652 -3.015 1.071", "H 0.786 -1.557 -1.147", "H 1.492 -2.909 -0.820", "H 2.456 -0.899 0.051", "H 2.254 0.630 0.127", "H 0.145 -1.095 2.154", "H 1.462 -0.296 1.877"], "saddle 1": ["O 0.282 1.968 1.740", "In 0.365 0.520 0.280", "O 0.369 -0.880 -1.255", "O 2.694 0.418 0.454", "Sb -2.229 1.916 -2.172", "O 0.772 -1.207 1.802", "O -0.024 -3.120 0.103", "O -1.851 -0.121 0.905", "O 1.129 2.197 -1.199", "H -0.475 1.783 2.317", "H -0.350 -0.619 -1.856", "H 3.154 0.422 -0.402", "H 2.988 -0.391 0.904", "H -2.172 0.263 -2.682", "H -3.262 1.482 -0.848", "H 0.213 -1.135 2.593", "H 0.495 -2.048 1.344", "H 0.099 -2.362 -0.543", "H 0.627 -3.791 -0.152", "H -2.427 0.375 0.284", "H -2.003 -1.058 0.695", "H 1.368 3.011 -0.721", "H 0.235 2.378 -1.592"], "intermediate 1": ["O 2.280 -0.234 1.994", "In 1.053 -0.033 0.062", "O -0.687 0.341 1.510", "O 1.183 2.063 0.040", "Sb -3.103 -2.228 0.261", "O -0.525 -0.088 -1.572", "O 0.404 -2.136 0.568", "O -0.800 2.577 -1.654", "O 2.653 -0.725 -1.071", "H 3.102 0.285 1.978", "H -1.008 1.257 1.450", "H 2.414 -0.693 -2.010", "H 2.038 2.333 -0.330", "H -3.404 -0.800 1.197", "H -3.148 -1.277 -1.188", "H -1.317 -0.586 -1.271", "H -0.047 2.526 -0.991", "H 0.787 -2.781 -0.052", "H -0.598 -2.236 0.479", "H -0.818 0.857 -1.706", "H 2.555 -1.148 2.179", "H -1.464 -0.226 1.293", "H -1.550 2.950 -1.166"], "saddle 2": ["O 2.280 -0.187 1.955", "In 1.021 -0.075 -0.017", "O -0.693 0.435 1.499", "O 1.224 2.019 -0.002", "Sb -2.918 -2.446 0.222", "O -0.600 0.052 -1.641", "O 0.339 -2.046 0.479", "O -0.819 2.726 -1.527", "O 2.612 -0.540 -1.297", "H 3.062 0.389 1.933", "H -1.016 1.345 1.397", "H 2.690 -1.501 -1.383", "H 2.064 2.264 -0.418", "H -3.253 -1.081 1.230", "H -3.037 -1.446 -1.185", "H -1.393 -0.458 -1.383", "H -0.032 2.592 -0.915", "H 0.716 -2.698 -0.135", "H -0.990 -2.221 0.363", "H -0.879 1.007 -1.693", "H 2.624 -1.080 2.127", "H -1.475 -0.136 1.358", "H -1.525 3.084 -0.968"], "the products' complex": ["O 1.361 1.181 -0.669", "In 1.126 -0.254 0.819", "O -0.792 -0.845 1.367", "O 2.766 -0.945 1.855", "Sb -2.255 0.771 -1.671", "O -1.355 -2.768 -0.347", "O 1.006 1.496 2.352", "O 0.161 3.255 0.475", "O 1.157 -1.947 -0.768", "H 0.950 0.860 -1.486", "H -0.829 -1.017 2.320", "H 0.564 2.536 -0.096", "H 3.100 -1.748 1.428", "H -2.853 1.310 -3.193", "H -0.935 -0.024 -2.432", "H -1.277 -2.069 0.370", "H -3.217 -0.653 -1.762", "H -1.983 -2.398 -0.987", "H 0.669 2.276 1.834", "H -0.796 3.166 0.342", "H 1.875 1.761 2.695", "H 0.240 -2.344 -0.785", "H 1.315 -1.599 -1.661"], "saddle 3": ["O 1.005 -0.985 2.073", "In -0.947 -0.269 1.760", "O -0.547 1.780 1.965", "O -2.096 -0.795 3.412", "Sb -1.827 -0.965 -0.792", "O 1.143 2.576 0.090", "O 1.921 0.625 -1.665", "O -0.106 0.250 -3.278", "O 1.896 -1.756 -0.292", "H 0.991 -1.709 2.717", "H -1.366 2.294 1.897", "H -2.709 -1.505 3.166", "H 1.935 -0.230 -1.164", "H -3.488 -0.662 -0.875", "H -1.862 -2.654 -0.856", "H 0.503 2.284 0.809", "H 1.895 2.964 0.562", "H 1.654 1.311 -1.003", "H 0.703 0.453 -2.701", "H -0.491 1.111 -3.514", "H -0.963 -0.298 -2.258", "H 1.557 -1.511 0.623", "H 1.200 -2.309 -0.677"], "intermediate 2": ["O 0.783 1.161 -1.201", "In -1.007 0.272 -0.624", "O -2.657 0.279 -1.872", "O -1.094 -0.721 1.203", "Sb -1.914 2.928 0.725", "O 0.805 -2.397 1.974", "O 3.111 -0.049 -0.848", "O 1.878 -2.479 -0.546", "O -0.317 -1.604 -1.676", "H 0.781 2.094 -0.937", "H -3.227 1.024 -1.628", "H 2.417 -1.652 -0.623", "H -1.401 -0.112 1.891", "H -3.564 3.322 0.851", "H -1.528 3.245 2.351", "H 1.369 -1.947 2.621", "H -1.411 4.437 0.122", "H 0.094 -1.730 1.735", "H 2.249 0.456 -0.947", "H 1.583 -2.498 0.398", "H 3.507 0.281 -0.028", "H 0.521 -1.998 -1.265", "H -0.980 -2.313 -1.675"], "held point 1": ["O 0.691 1.169 -0.377", "In -0.929 -0.090 -0.220", "O -2.773 0.516 -0.866", "O -0.900 -1.213 1.509", "Sb -1.627 4.232 0.299", "O 0.844 -3.226 1.547", "O 3.069 -0.012 -0.310", "O 1.968 -2.472 -0.825", "O -0.311 -1.622 -1.669", "H 0.495 2.039 0.006", "H -2.764 1.480 -0.982", "H 2.442 -1.625 -0.627", "H -1.800 -1.494 1.736", "H -2.890 3.911 1.419", "H -2.167 5.849 0.080", "H 1.392 -3.112 2.338", "H -2.594 3.685 -1.014", "H 0.176 -2.481 1.579", "H 2.208 0.496 -0.273", "H 1.663 -2.801 0.058", "H 3.437 0.047 0.585", "H -0.244 -1.290 -2.580", "H 0.614 -1.984 -1.413"]}, "notes_on_the_results": {"doubts": ["The structures' own method gives a barrier 31 kJ/mol higher, so ωB97M-V's own saddle may lie elsewhere."]}, "run_times": ["search by a learned potential (OrbMol-v2) plus a model of solvation, 6 runs (11 to 23 atoms): 65 to 1,174 s each on 16 vCPUs (AMD EPYC, Intel Xeon).", "convergence of saddles, with the descents to their ends, by B3LYP-D4 in C-PCM water, in PySCF, 8 runs (23 atoms): 392 to 1,068 s each on 8 vCPUs (AMD EPYC).", "relaxation of the lowest candidates by B3LYP-D4 in C-PCM water, in PySCF, 8 runs (23 atoms): 42 to 1,660 s each on 8 vCPUs (AMD EPYC, Intel Xeon).", "vibrations by B3LYP-D4 in C-PCM water, in PySCF, 10 runs (23 atoms): 444 to 869 s each on 16 vCPUs (AMD EPYC, Intel Xeon).", "def2-TZVPD single points in PySCF, in four functionals in SMD water, and in ωB97M-V also in C-PCM and a vacuum, 20 runs (3 to 23 atoms): 18 to 1,132 s each on 4 vCPUs (AMD EPYC, Intel Xeon).", "relaxation of the lowest candidates by B3LYP-D4 in C-PCM water, in PySCF, 5 runs (3 to 12 atoms): 12 to 170 s each on 4 vCPUs (AMD EPYC, Intel Xeon).", "vibrations by B3LYP-D4 in C-PCM water, in PySCF, 5 runs (3 to 12 atoms): 7 to 253 s each on 4 vCPUs (AMD EPYC, Intel Xeon).", "search by a learned potential (OrbMol-v2) plus a model of solvation, 3 runs (3 to 10 atoms): 10 to 211 s each on 4 vCPUs (AMD EPYC)."]}